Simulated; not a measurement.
{"formula": "Ag2Nb(S2)(P2S6)", "space_group": "Pnma", "property": "relaxed structure and ground state", "method": {"name": "LDA", "program": "dft", "in_general": "The crystal is relaxed with density functional theory in a plane-wave PAW code, using LDA, the local density approximation, with spin. DFT starts from a learned potential's guess (PET-MAD or PET-OMat) where that lies near the starting structure, and from the starting structure too where the guess goes far. A few collinear magnetic orders are tried wherever a moment survives, and the relaxation keeps the starting symmetry unless such an order lowers it. All this is at 0 K, for perfectly ordered crystals, without zero-point energy, spin–orbit coupling, a Hubbard U or long-range dispersion forces.", "caveats": ["Its PAW files were made for PBE, and in tests two programs' LDA formation energies typically differed by 0.01 eV per atom, and by 0.02 in oxides."]}, "values": {"volume_Å3_per_atom": 19.76, "density_g_per_cm3": 4.05, "formation_energy_eV_per_atom": -0.426, "band_gap_eV": 1.32, "least_direct_gap_eV": 1.38, "magnetic_order": "none"}, "structure": {"cell": {"a": 11.842, "b": 26.075, "c": 6.655}, "sites": [["Ag", "8d", 0.0602, 0.0479, 0.0695], ["Ag", "8d", 0.1555, 0.0419, 0.4953], ["Nb", "8d", 0.1345, 0.6953, 0.9528], ["P", "8d", 0.104, 0.6058, 0.291], ["P", "8d", 0.1599, 0.6061, 0.6105], ["S", "4c", 0.0359, 0.25, 0.0768], ["S", "4c", 0.1937, 0.25, 0.4858], ["S", "4c", 0.295, 0.25, 0.7292], ["S", "4c", 0.4353, 0.25, 0.1787], ["S", "8d", 0.002, 0.6658, 0.2344], ["S", "8d", 0.0156, 0.6241, 0.7618], ["S", "8d", 0.0159, 0.5376, 0.2746], ["S", "8d", 0.2368, 0.537, 0.6614], ["S", "8d", 0.2362, 0.1656, 0.162], ["S", "8d", 0.2446, 0.6202, 0.1275]], "relaxed_in": "LDA", "starting_structure": "a measured one from the Crystallography Open Database", "before_relaxation": {"space_group": "Pnma", "cell": {"a": 12.219, "b": 26.372, "c": 6.752}, "sites": [["Ag", "8d", 0.0848, 0.0546, 0.0133], ["Ag", "8d", 0.1493, 0.0437, 0.5078], ["Nb", "8d", 0.1325, 0.6956, 0.9667], ["P", "8d", 0.1068, 0.6064, 0.3074], ["P", "8d", 0.1576, 0.6071, 0.6257], ["S", "4c", 0.0351, 0.25, 0.0604], ["S", "4c", 0.2002, 0.25, 0.4996], ["S", "4c", 0.2977, 0.25, 0.7404], ["S", "4c", 0.4388, 0.25, 0.1957], ["S", "8d", 0.005, 0.6645, 0.251], ["S", "8d", 0.0188, 0.6228, 0.7765], ["S", "8d", 0.0309, 0.5375, 0.2804], ["S", "8d", 0.2346, 0.5393, 0.6737], ["S", "8d", 0.2417, 0.1659, 0.1764], ["S", "8d", 0.2434, 0.6213, 0.1479]]}}, "measured": ["The calculation began from the structure of COD 1509676 (Wu and Bensch, Journal of Solid State Chemistry, 2008, doi:10.1016/j.jssc.2008.11.017)."], "notes_on_the_results": {"notes": ["Relaxed Ag₂Nb(S₂)(P₂S₆): space group Pnma, 104 atoms in the primitive cell, 19.76 Å³ per atom, 4.05 g/cm³", "Neighbours: Ag1 has 4 S at 2.45 to 2.67 Å and 2 Ag at 3.02 and 3.05 Å [AgS₄, with angles of 88 to 124°]. Ag2 has 5 S (4 at 2.52 to 2.57 and 1 at 3.03 Å) and 1 Ag at 3.05 Å [1 more S at 3.41 Å]. Nb has 8 S at 2.46 to 2.65 Å and 1 Nb at 2.85 Å. P1 and P2 have 3 S at 2.01 to 2.07 Å and 1 P at 2.23 Å. S1, S2, S3 and S4 have 1 S at 2.02 Å and 2 Nb at 2.46 to 2.49 Å. S5 and S9 have 1 P at 2.01 Å and 1 Nb at 2.56 to 2.59 Å (P–S–Nb 90°). S6 and S10 have 1 P at 2.02 to 2.04 Å, 1 Ag at 2.45 to 2.52 Å and 1 Nb at 2.63 to 2.65 Å. S7 has 1 P at 2.07 Å and 4 Ag (3 at 2.48 to 2.67 and 1 at 3.03 Å). S8 has 1 P at 2.05 Å and 3 Ag (1 at 2.50, 1 at 2.53 and 1 at 2.57 Å).", "DFT ends in this structure from the starting structure. From a learned potential's guess it ends with 24 of the 104 atoms over 0.15 Å from their places here, by up to 0.18 Å for Ag. That is 11 meV higher for all 104 atoms together.", "Formation energy: −0.426 eV per atom, from fcc Ag (space group Fm-3m), bcc Nb (space group Im-3m), black P (space group Cmce; measured enthalpies usually start from red P or else from white P, which lies higher) and orthorhombic S₈ (space group Fddd).", "Magnetism: no moments survive from a start with parallel spins.", "Band gap (LDA): 1.32 eV, indirect, from Γ to a point near k = (0, 0, 0.21). At their nearest, the two edges' k-points lie 0.20 Å⁻¹ apart. The least direct gap is 1.38 eV, at a point near k = (0.11, 0, 0.2). Here k is in the reciprocal axes of the conventional cell."]}, "run_times": {"this_calculation": ["The learned potential PET-MAD, first guess at the structure, which DFT may not use (104 atoms): 31 s on 4 vCPUs (AMD EPYC).", "LDA single point, 4 runs (104 atoms): from 54 s (24 k-points) to 93 s (6 k-points, spin-polarised) on 16 vCPUs, summing to 5.3 min.", "LDA relaxation, 3 runs (104 atoms, 6 k-points): from 49 s (8 steps) to 2.5 min (7 steps) on 16 vCPUs, summing to 5.0 min.", "LDA single point with band energies, 2 runs (104 atoms, 6 k-points): 70 s (bands at 12 k-points) and 86 s (bands at 37 k-points) on 16 vCPUs.", "Together these used 3.5 vCPU-hours."]}}